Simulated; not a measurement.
{"formula": "BaP4Te2", "space_group": "Pnma", "property": "spin–orbit splittings at the band edges", "method": {"name": "r²SCAN with spin–orbit coupling", "program": "dft", "known_error": "In our tests on 11 semiconductors with no atom heavier than tellurium, r²SCAN's split-off energies were typically 5% under the measured ones (in Carrier and Wei, arXiv:cond-mat/0403409), while its gaps are usually too narrow, and its spin splittings have had only one test against measurement (Sakano et al., arXiv:1205.3005)."}, "notes": ["The bands, and so the gap, were made self-consistent with spin–orbit coupling, with no atom moved.", "The crystal has an inversion, which with time reversal keeps every level twofold, so no band's spins are split.", "Coordinates of k are in the reciprocal axes of the conventional cell.", "The remaining notes are on the crystal's structure and ground state.", "The gap in r²SCAN+rVV10 is typically 20 to 30% too narrow, by our tests."], "values": {"r²SCAN_gap_without_the_coupling_eV": 1.32, "r²SCAN_gap_with_the_coupling_eV": 1.28, "valence_top_at": "near k = (0.01, 0.08, 0.2)", "conduction_bottom_at": "Γ", "valence_spin_splitting_meV": 0, "valence_spin_splitting_coefficient_α_eV_Å": 0, "conduction_spin_splitting_meV": 0, "conduction_spin_splitting_coefficient_α_eV_Å": 0}, "structure": {"cell": {"a": 16.564, "b": 6.498, "c": 7.095}, "sites": [["Ba", "4c", 0.1621, 0.25, 0.1003], ["P", "4c", 0.0967, 0.25, 0.6659], ["P", "4c", 0.3785, 0.25, 0.1206], ["P", "8d", 0.0651, 0.0063, 0.4619], ["Te", "4c", 0.2473, 0.25, 0.5952], ["Te", "4c", 0.4373, 0.25, 0.4404]], "relaxed_in": "r²SCAN+rVV10", "starting_structure": "a measured one from the Crystallography Open Database"}, "ground_state": {"method": "r²SCAN+rVV10", "program": "dft", "energy_above_hull_meV_per_atom": 0, "magnetic_order": "none"}, "notes_on_the_results": {"notes": ["Without the coupling, neither edge is a threefold level that lies clear of the other bands, so no split-off energy is given."]}, "run_times": {"this_property": ["r²SCAN single point (28 atoms, 18 k-points): 19 s on 4 vCPUs (AMD EPYC).", "r²SCAN single point (28 atoms, 60 k-points): 16 s on 16 vCPUs (AMD EPYC).", "r²SCAN single point with band energies, 3 runs (28 atoms, 18 k-points): from 12 s (bands at 11 k-points) to 20 s (bands at 37 k-points) on 16 vCPUs, summing to 47 s.", "r²SCAN+SOC single point with band energies (28 atoms, 18 k-points, with a search for the band edges over many further k-points): 42 s on 16 vCPUs (AMD EPYC).", "Together these used 29 vCPU-minutes."]}}